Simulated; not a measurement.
{"formula": "K3Ta2AsS11", "space_group": "Cc", "property": "the band gap in the modified Becke–Johnson potential, a semilocal stand-in for a hybrid", "method": {"name": "the mBJ potential, starting from the crystal as relaxed in r²SCAN", "program": "VASP 6.6.1", "run_in": "mBJ", "in_general": "Tran and Blaha's potential (2009) is made for gaps. It is self-consistent on the ground state's structure and magnetic order, without spin–orbit coupling. In our tests against measured gaps, it erred by 0.2 eV without bias for 29 common s–p semiconductors, where r²SCAN was 0.55 too low. mBJ averaged 0.7 too low for wide-gap insulators, 0.4 for empty d shells and 1.3 for copper(I). Open d shells can be far off. VASP gives the potential and its levels, and our own scripts find the band edges.", "caveats": ["The authors of mBJ fitted its two parameters to the measured band gaps of 23 solids, and this crystal may have been among them."]}, "values": {"band_gap_in_mBJ_in_eV": 2.54, "excess_of_the_least_direct_gap_over_the_band_gap_in_mBJ_in_eV": 0.04}, "structure": {"cell": {"a": 14.444, "b": 12.679, "c": 9.607, "beta": 99.81}, "sites": [["K", "4a", 0, 0.0661, 0], ["K", "4a", 0.1236, 0.413, 0.7592], ["K", "4a", 0.2455, 0.0709, 0.6598], ["Ta", "4a", 0.1998, 0.23, 0.2801], ["Ta", "4a", 0.3892, 0.2914, 0.098], ["As", "4a", 0.4626, 0.1496, 0.8344], ["S", "4a", 0.0368, 0.1667, 0.6865], ["S", "4a", 0.0974, 0.3024, 0.0721], ["S", "4a", 0.1176, 0.3488, 0.4263], ["S", "4a", 0.1327, 0.0803, 0.3324], ["S", "4a", 0.2048, 0.2047, 0.0263], ["S", "4a", 0.3028, 0.4562, 0.0386], ["S", "4a", 0.3077, 0.4066, 0.2444], ["S", "4a", 0.3315, 0.2506, 0.4795], ["S", "4a", 0.3668, 0.1666, 0.3103], ["S", "4a", 0.4001, 0.3104, 0.844], ["S", "4a", 0.4066, 0.0993, 0.0324]], "relaxed_in": "r²SCAN", "starting_structure": "a measured one from the Crystallography Open Database"}, "notes_on_the_results": {"notes": ["Band gap in mBJ, by VASP, on the structure that r²SCAN gave: 2.54 eV, indirect, from the zone-boundary point k = (1, 0, 0) to a point near k = (0.8, 0.07, 0.37). At their nearest, the two edges' k-points lie 0.25 Å⁻¹ apart. The least direct gap is 2.58 eV, at a point near k = (0.69, 0.13, 0.4). Here k is in the reciprocal axes of the conventional cell.", "The potential's strength c, which follows from the cell's mean of |∇ρ|/ρ, is 1.30. Becke and Johnson's own potential has c = 1.", "Band gap in r²SCAN itself, by our DFT code in the ground state: 2.13 eV, indirect, from the zone-boundary point k = (1, 0, 0) to a point near k = (0.86, 0, −0.58)."]}, "run_times": {"this_calculation": ["VASP, mBJ ground state and band-edge search (34 atoms, 12 k-points): 72 min on 16 vCPUs (Intel Xeon)."]}}